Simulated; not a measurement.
{"formula": "Er6Co2Ga", "space_group": "Immm", "property": "plasma frequency and Fermi velocity", "method": {"name": "r²SCAN", "program": "Our DFT code and BoltzTraP2 26.3.1", "known_error": "In our tests on 28 metals, its plasma frequencies missed the measured ones by 13% in the median and were mostly too high, most of all in the magnets Fe and FeSn, at 1.7 and 2.6 times the measured."}, "notes": ["BoltzTraP2 interpolated the bands from 1541 irreducible k-points. The sums over the Fermi surface are at 300 K, without spin–orbit coupling. The plasma frequency is Drude's, unscreened. All electrons are taken to have one mean free path λ, which isn't calculated. Correlations that make electrons heavier are left out.", "These are the figures of the magnetic order that is given, and can change much with that order.", "The remaining notes are on the crystal's structure and ground state.", "Er is calculated as trivalent, with its 4f electrons held in the core, so their moment and levels are left out. Its PAW file is pslibrary's, regenerated with an added f projector that was set by agreement with VASP.", "r²SCAN puts the magnetic metals Cr, Fe and Co too low in energy beside many of their compounds, so one that has been made can seem unstable, most of all where that element is among its competing phases.", "r²SCAN can give a metal moments that are too large, or that the real one lacks, and can choose the wrong order."], "caution": "The crystal's structure or ground state is in some doubt; see the notes after the results.", "values": {"plasma_frequency_eV": 1.85, "rms_fermi_velocity_1e5_m_per_s": 2.08, "resistivity_times_mean_free_path_1e-16_ohm_m2": 32.3, "lowest_plasma_frequency_eV": 1.54, "highest_plasma_frequency_eV": 2.02, "resistivity_times_mean_free_path_along_best_axis_1e-16_ohm_m2": 28.1, "resistivity_times_mean_free_path_along_worst_axis_1e-16_ohm_m2": 44.7, "spin_polarisation_of_current_percent": -2}, "structure": {"cell": {"a": 9.224, "b": 9.359, "c": 9.703}, "sites": [["Er", "8l", 0, 0.2957, 0.2308], ["Er", "8m", 0.1993, 0, 0.182], ["Er", "8n", 0.2847, 0.316, 0], ["Co", "4g", 0, 0.1218, 0], ["Co", "4i", 0, 0, 0.3878], ["Ga", "2b", 0, 0.5, 0.5], ["Ga", "2d", 0.5, 0, 0.5]], "relaxed_in": "r²SCAN", "starting_structure": "a calculated one from the Materials Project"}, "ground_state": {"method": "r²SCAN", "program": "our DFT code", "energy_above_hull_meV_per_atom": 15, "magnetic_order_without_4f_moments": "ferrimagnetic", "kind_of_order_is_decided_in_this_method": false}, "notes_on_the_results": {"notes": ["The plasma frequency is 2.02 eV along a, 1.96 along c and 1.54 along b, with a root mean square of 1.85.", "The resistivity times λ is 28.1 × 10⁻¹⁶ Ω m² along c, 28.7 along a and 44.7 along b, with a harmonic mean of 32.3.", "The mean plasma frequency is 1.30 eV for the majority spin and 1.32 eV for the minority spin, which add in squares. In these sums the two spins have 0.28 and 0.42 states per eV and atom, with root-mean-square velocities of 2.29 and 1.92 × 10⁵ m/s. With one relaxation time, the current's spin polarisation is 2%, in favour of the minority spin.", "The remaining notes are on the crystal's structure and ground state.", "The magnetic order is undecided, since the lowest states are too close to rank with confidence."]}, "run_times": {"this_property": ["Our DFT code, r²SCAN single point with band energies, 13 runs (18 atoms, 6×6×6 k-mesh, spin-polarised): from 2.3 min (bands at 38 k-points) to 12 min (bands at 386 k-points) on 16 vCPUs (AMD EPYC), summing to 75 min.", "BoltzTraP2, band interpolation and Boltzmann transport, 5 runs (18 atoms): from 4 s (18 bands, 38 irreducible k-points) to 18 s (19 bands, 1,541 irreducible k-points) on 4 vCPUs (AMD EPYC), summing to 37 s.", "Together these used 20 vCPU-hours."]}}